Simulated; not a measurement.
{"defect": "interstitial H", "place": "0.2 Å into the orthorhombic Hf₀.₅Zr₀.₅O₂ from interface 2, orthorhombic Hf₀.₅Zr₀.₅O₂(100) over amorphous Al₂O₃", "stack": "orthorhombic Hf₀.₅Zr₀.₅O₂(100) on amorphous Al₂O₃", "series": ["interstitial H in a stack of orthorhombic Hf₀.₅Zr₀.₅O₂(100) on amorphous Al₂O₃, by its depth at interface 2, orthorhombic Hf₀.₅Zr₀.₅O₂(100) over amorphous Al₂O₃"], "model": "The clean cell has 285 atoms and is 11.3 × 11.3 Å in the plane. It repeats 13 Å of orthorhombic Hf₀.₅Zr₀.₅O₂ and 11 Å of amorphous Al₂O₃, with no vacuum. The periodic stack has 13 Å of orthorhombic Hf₀.₅Zr₀.₅O₂(100), at its own lattice, and 11 Å of amorphous Al₂O₃, with two abrupt interfaces and no hydrogen. The crystal's longest axis is normal to the interfaces, so it is polarised along them, and not across them. The glass was melted and quenched between the crystal's faces, with springs to keep the crystal whole, on the learned potential NEP89, and then annealed on the learned potential PET-MAD, while a restraint kept the layers from polarising along the normal. This one was chosen from 8 that r²SCAN relaxed, by their energies, gaps, built-in fields and odd coordinations. It was made with Hf, of which Zr then replaced half, in an ordered pattern. r²SCAN aged it by keeping whichever of 322 local disturbances lowered it, and relaxed its atoms and its period. The disorder of so small a cell leaves a built-in field of about 0.3 V/nm in the orthorhombic Hf₀.₅Zr₀.₅O₂, in r²SCAN. It is one model of many possible local structures.", "method": "Plane-wave PAW DFT in our DFT code, with waves that fade out about a cutoff of 510 eV and end at 561, the one k-point (¼, ¼, ¼) and 0.01 eV of Gaussian smearing. The meta-GGA r²SCAN and the screened hybrid HSE06 each relaxed all the atoms, at a fixed lattice. The learned potential PET-MAD, which knows no charge, relaxed 70 starts near this site and proposed 32 forms. Rough neutral single points, and then the relaxed states' orbitals, suggested which charges could be stable with the Fermi level between about 0.0 and 5.9 eV on HSE06's scale below. No charge past ±4 was tried, nor past ±2 in a cell that differs from the clean one only by an O atom or an added H. r²SCAN relaxed the likeliest forms, and some that were built by rule, with the charge +1, 0, −1 or −2. In each charge that it held, it also relaxed any new form among the lowest two that another learned potential found from those forms and 32 or more distortions. That search had two rounds, whose starts and forms are counted together, repeats included. The second had more and other distortions, and handed up to twice as many forms to r²SCAN. HSE06 relaxed the lowest of them and further starts, with the charge +1, 0 or −1. Each charge's lowest state was then solved again, in every functional, with a free spin and a search for lower electronic states. A charge counts only if it stays at the defect. Its periodic images are removed by this study's own solution of Komsa and Pasquarello's model, with a Gaussian charge and a fitted dipole between layers of calculated permittivity, lined up at the far atoms. As a check, HSE06 relaxed each state again in a cell of twice the area, without that search. A layer's band edges are calculated apart, in the same functional on a k-mesh, and lined up by the potential at its inner atoms. They are the bulk material's, and lack a thin layer's confinement, though a monolayer's are those of the lone sheet. A crystal's have r²SCAN's shift from spin–orbit coupling, which nothing else has, and a glass's lie in the tails of its bands. No energy has vibrations or temperature.", "known_errors": "Against 10 measured levels of dangling bonds at Si and SiC under SiO₂, HSE06 was 0.58 eV off on average (28% of the gap). That failed our check, as it did no better between like cases than predicting no change. On Si its +1/0 levels were on average 0.31 eV too low (28%), and its 0/−1 levels 0.13 eV too high (12%). On SiC those of a C adatom over a second-layer C, which may not be the measured centre, were 2.01 eV too high (62%). Against 46 measured levels of main-group defects in bulk crystals, placed in the middle of such stacks' channels, HSE06 gave a value for 43, and was 0.13 eV off on average (7% of the gap). That missed our marks, but beat predicting no change between like cases. Against 24 measured levels of transition metals placed likewise, HSE06 was 0.18 eV off on average (13% of the gap). That passed our check. Against 9 measured levels in insulators, which are less surely assigned, HSE06 gave a value for 7, and was 0.54 eV off on average (8% of the insulator's calculated gap), mostly too low. That missed our marks, but beat predicting no change between like cases. Against 36 measured valence offsets at insulators, HSE06 was 0.73 eV off on average (36% of their size), mostly too low. That missed our marks, but beat predicting no change between like cases. HSE06's isotropic hyperfine couplings were a median of 22% from 9 measured ones. That missed our marks, but beat predicting no change between like cases. A 4×4 k-mesh moved r²SCAN's formation energies of seven defects by up to 0.03 eV (about 1%) in a stack on Si that is 12 Å wide, and a Si vacancy's by 0.18 eV (about 5%) in one of 11 Å. The search for forms had one round unless the method says two, and it can miss a lower one, above all in a glass. After one round, a harder search put some charge over 0.1 eV lower in r²SCAN in 18 of 70 random defects, by 0.55 eV on average (19% of those formation energies) and up to 1.3. After two, a third round did so in 8 of 50 others, by 0.47 eV on average (23% of those formation energies) and up to 1.0. A state with fewer than two unpaired electrons had our DFT code's light search for lower electronic states, and its standard one lowered none of 180 such states. In 139 defects, VASP's r²SCAN levels on the same structures differed by 0.02 eV on average (0.8% of the first layer's HSE06 gap).", "notes": ["In HSE06's charge 0 the H is no atom or hydride, but still a proton on an anion, and each electron beyond charge +1 lies on the stack's own atoms beside it.", "In charge −1 it lies 1.6 Å into the amorphous Al₂O₃ from interface 2, orthorhombic Hf₀.₅Zr₀.₅O₂(100) over amorphous Al₂O₃.", "In HSE06 the valence band of amorphous Al₂O₃ reaches into the gap of orthorhombic Hf₀.₅Zr₀.₅O₂, to 0.48 eV, so a level or a Fermi level under that lies in that band."], "conventions": "Edges, levels and orbitals count from each functional's own valence edge of orthorhombic Hf₀.₅Zr₀.₅O₂, where that layer comes nearest to the defect. A formation energy has the Fermi level there, and exchanges atoms with H₂ molecules. Atoms keep their numbers in the clean stack. The near atoms' places count from the defect's centre, with z across the layers. Each is at its periodic image nearest that, so a bond may cross the cell's edge. An IAO charge is an atom's charge in our DFT code's intrinsic atomic orbitals. A distortion includes any shift of whole layers against each other, which so small a cell can exaggerate.", "band_edges_eV": {"HSE06": {"orthorhombic Hf₀.₅Zr₀.₅O₂": {"valence": 0.0, "conduction": 5.57}, "amorphous Al₂O₃": {"valence": 0.48, "conduction": 5.92}}, "HISS": {"orthorhombic Hf₀.₅Zr₀.₅O₂": {"valence": 0.0, "conduction": 6.44}, "amorphous Al₂O₃": {"valence": 0.48, "conduction": 6.98}}, "TASK": {"orthorhombic Hf₀.₅Zr₀.₅O₂": {"valence": 0.0, "conduction": 5.2}, "amorphous Al₂O₃": {"valence": 0.57, "conduction": 6.68}}, "r²SCAN": {"orthorhombic Hf₀.₅Zr₀.₅O₂": {"valence": 0.0, "conduction": 4.45}, "amorphous Al₂O₃": {"valence": 0.55, "conduction": 4.92}}, "G₀W₀ from HSE06, in the bulk crystal, on HSE06's scale, with no like correction to the defect's levels": {"known_error": "G₀W₀'s edges aren't shown to be better than the hybrids'. It has no vertex terms or vibrations, its gap of Si is 1.41 eV, or 26% over the 1.12 measured at room temperature, and a start from r²SCAN made seven crystals' gaps 6 to 15% narrower.", "orthorhombic Hf₀.₅Zr₀.₅O₂": {"valence": -0.77, "conduction": 5.62}}}, "lowest held charges as the Fermi level rises through the gap of orthorhombic Hf₀.₅Zr₀.₅O₂": {"HSE06": ["+1", "−1"], "HISS": ["+1", "−1"], "TASK": ["+1", "−1"], "r²SCAN": ["+1", "−1"]}, "charge_transition_levels": [{"charges": "+1/0", "eV": {"HSE06": 5.05, "HISS": 5.71, "TASK": 4.72, "r²SCAN": 4.2}, "against orthorhombic Hf₀.₅Zr₀.₅O₂": {"in the gap": ["HSE06", "HISS", "TASK", "r²SCAN"]}, "in_HSE06": {"both_charges_can_be_the_lowest": false, "mass_weighted_distortion_angstrom_root_u": 8.9, "note": "The two charges differ in their bonds, so the distortion and any relaxation energy include that rebonding, which may have a barrier.", "from the edges of orthorhombic Hf₀.₅Zr₀.₅O₂, eV": {"over_valence": 5.05, "under_conduction": 0.52}, "from the edges of amorphous Al₂O₃, eV": {"over_valence": 4.57, "under_conduction": 0.87}, "at the fixed atoms of charge 0": {"vertical_level_eV": 3.34, "relaxation_energy_eV": 1.71}, "eV in a cell of twice the area": 4.98}}, {"charges": "+1/−1", "eV": {"HSE06": 3.77, "HISS": 4.44, "TASK": 3.11, "r²SCAN": 2.93}, "against orthorhombic Hf₀.₅Zr₀.₅O₂": {"in the gap": ["HSE06", "HISS", "TASK", "r²SCAN"]}, "in_HSE06": {"both_charges_can_be_the_lowest": true, "mass_weighted_distortion_angstrom_root_u": 10.2, "note": "The two charges differ in their bonds, so the distortion and any relaxation energy include that rebonding, which may have a barrier.", "from the edges of orthorhombic Hf₀.₅Zr₀.₅O₂, eV": {"over_valence": 3.77, "under_conduction": 1.79}, "from the edges of amorphous Al₂O₃, eV": {"over_valence": 3.3, "under_conduction": 2.14}, "eV in a cell of twice the area": 3.76}}, {"charges": "0/−1", "eV": {"HSE06": 2.5, "HISS": 3.17, "TASK": 1.5, "r²SCAN": 1.66}, "against orthorhombic Hf₀.₅Zr₀.₅O₂": {"in the gap": ["HSE06", "HISS", "TASK", "r²SCAN"]}, "in_HSE06": {"both_charges_can_be_the_lowest": false, "mass_weighted_distortion_angstrom_root_u": 11.0, "note": "The two charges differ in their bonds, so the distortion and any relaxation energy include that rebonding, which may have a barrier.", "from the edges of orthorhombic Hf₀.₅Zr₀.₅O₂, eV": {"over_valence": 2.5, "under_conduction": 3.06}, "from the edges of amorphous Al₂O₃, eV": {"over_valence": 2.02, "under_conduction": 3.42}, "at the fixed atoms of charge −1": {"vertical_level_eV": 0.53, "relaxation_energy_eV": 1.97}, "eV in a cell of twice the area": 2.55}}], "U = E(q+1) + E(q−1) − 2E(q), in eV, by q": {"0": {"HSE06": -2.55, "HISS": -2.53, "TASK": -3.22, "r²SCAN": -2.54}}, "charge_states": [{"charge": "+1", "formation_energy_eV": {"HSE06": -2.94, "HISS": -3.59, "r²SCAN": -2.11}, "in_HSE06": {"net_spin_moment_mu_B": 0, "atoms": [{"atom": "H286", "bonds_angstrom": {"O132": 0.992}, "iao_charge": 0.36}, {"atom": "O132", "bonds_angstrom": {"H286": 0.992, "Al166": 1.848, "Hf7": 2.075}, "bond_angles_degrees": [99.2, 107.6, 150.0], "iao_charge": -0.77, "iao_charge_in_the_clean_stack": -0.83}, {"atom": "Al199", "bonds_angstrom": {"O246": 1.703, "O279": 1.75, "O259": 1.761, "O272": 1.774}, "bond_angles_degrees": [93.9, 101.3, 108.0, 108.4, 113.7, 131.8], "iao_charge": 1.32, "iao_charge_in_the_clean_stack": 1.28}, {"atom": "Al203", "bonds_angstrom": {"O210": 1.746, "O221": 1.782, "O134": 1.791, "O272": 1.803}, "bond_angles_degrees": [87.4, 87.6, 105.8, 120.6, 120.6, 131.9], "iao_charge": 1.34, "iao_charge_in_the_clean_stack": 1.31}, {"atom": "O246", "bonds_angstrom": {"Al199": 1.703, "Hf7": 2.113, "Zr3": 2.171}, "bond_angles_degrees": [110.3, 119.4, 129.0], "iao_charge": -0.84, "iao_charge_in_the_clean_stack": -0.85}], "new_bonds_angstrom": {"O132–H286": 0.99}, "broken_bonds_angstrom": {"O132–Al199": 2.86, "Al203–O246": 2.95}, "largest_move_of_a_host_atom_angstrom": {"within 5 Å": 0.71, "beyond": 0.35}, "included_correction_for_periodic_images_eV": 0.05, "near_atoms_angstrom": {"O132": [0.93, -0.41, 0.21], "H286": [1.07, 0.34, 0.84], "O148": [0.16, 1.52, -1.22], "Al166": [1.72, 0.33, -1.29], "Zr2": [-0.87, 1.97, 0.78], "O246": [-1.22, -1.95, -0.06], "Al199": [-0.89, -1.54, -1.69], "Hf7": [0.38, -2.08, 1.31], "O124": [0.96, 1.67, 1.67], "O279": [0.46, -0.72, -2.44], "Al176": [-0.99, 1.08, -2.5], "O91": [-0.08, -0.72, 2.87], "O259": [-2.07, -0.34, -2.2], "O142": [-2.7, 1.52, -0.17], "O135": [3.03, 0.9, 0.17], "O117": [-2.12, 1.01, 2.24], "O116": [2.35, -1.35, 2.31], "O272": [-1.09, -3.12, -2.48], "Zr3": [-3.02, -2.78, 0.81], "Al203": [-1.21, -4.57, -1.42], "O134": [-2.44, -4.64, -0.11], "O221": [-0.07, -5.31, -0.27], "O210": [-0.9, 5.4, -2.46]}}, "change of HSE06's formation energy in a cell of twice the area, eV": 0.0, "higher_forms_without_the_electronic_search": {"HSE06": [{"eV_higher": 0.08, "net_spin_moment_mu_B": 0, "new_bonds_angstrom": {"Zr5–O132": 2.8, "O132–H286": 0.99, "Al174–O279": 1.91, "Al177–O267": 2.27}, "broken_bonds_angstrom": {"Zr2–O132": 3.27, "O132–Al199": 3.24, "Al156–O276": 2.4, "Al166–O279": 3.24, "Al176–O279": 2.84, "Al203–O246": 3.2}}], "r²SCAN": [{"eV_higher": 0.06, "net_spin_moment_mu_B": 0, "new_bonds_angstrom": {"Zr5–O132": 2.76, "O132–H286": 1.0, "Al174–O279": 1.91, "Al177–O267": 2.22}, "broken_bonds_angstrom": {"Zr2–O132": 3.28, "O132–Al199": 3.25, "Al156–O276": 2.42, "Al166–O279": 3.24, "Al176–O279": 2.84, "Al203–O246": 3.28}}, {"eV_higher": 0.37, "net_spin_moment_mu_B": 0, "new_bonds_angstrom": {"O132–H286": 0.98}, "broken_bonds_angstrom": {"O132–Al166": 3.13, "O132–Al199": 2.39}}, {"eV_higher": 0.52, "net_spin_moment_mu_B": 0, "new_bonds_angstrom": {"O147–Al199": 1.86, "Al174–O279": 1.95, "Al177–O267": 2.21, "O259–H286": 1.02}, "broken_bonds_angstrom": {"Zr2–O132": 3.21, "Al156–O276": 2.37, "Al166–O279": 3.02, "Al176–O279": 2.7, "Al199–O259": 2.89, "Al203–O246": 3.21}}, {"eV_higher": 0.61, "net_spin_moment_mu_B": 0, "new_bonds_angstrom": {"O144–H286": 0.98}}]}}, {"charge": "0", "formation_energy_eV": {"HSE06": 2.11, "HISS": 2.11, "r²SCAN": 2.09}, "in_HSE06": {"net_spin_moment_mu_B": 1, "atoms": [{"atom": "H286", "bonds_angstrom": {"O132": 1.022, "Zr2": 2.332}, "bond_angles_degrees": [167.2], "iao_charge": 0.26}, {"atom": "Zr2", "bonds_angstrom": {"O280": 2.027, "O124": 2.099, "O117": 2.107, "O142": 2.115, "O109": 2.213, "H286": 2.332}, "iao_charge": 1.4, "iao_charge_in_the_clean_stack": 1.73}, {"atom": "O132", "bonds_angstrom": {"H286": 1.022, "Al166": 1.937, "Al199": 2.046, "Hf7": 2.21}, "bond_angles_degrees": [91.7, 93.6, 97.5, 98.9, 115.8, 146.8], "iao_charge": -0.74, "iao_charge_in_the_clean_stack": -0.83}, {"atom": "O148", "bonds_angstrom": {"Al176": 1.729, "Al166": 1.797}, "bond_angles_degrees": [129.1], "iao_charge": -0.92, "iao_charge_in_the_clean_stack": -0.87}, {"atom": "Al156", "bonds_angstrom": {"O249": 1.804, "O208": 1.838, "O252": 1.936, "O147": 1.944, "O136": 2.028}, "iao_charge": 1.25, "iao_charge_in_the_clean_stack": 1.23}, {"atom": "O276", "bonds_angstrom": {"Al164": 1.794, "Al166": 1.859, "Al168": 1.886}, "bond_angles_degrees": [107.6, 115.0, 115.9], "iao_charge": -0.88, "iao_charge_in_the_clean_stack": -0.88}, {"atom": "Al166", "bonds_angstrom": {"O148": 1.797, "O135": 1.842, "O276": 1.859, "O275": 1.911, "O132": 1.937}, "iao_charge": 1.27, "iao_charge_in_the_clean_stack": 1.24}, {"atom": "O279", "bonds_angstrom": {"Al168": 1.732, "Al199": 1.748, "Al174": 1.883}, "bond_angles_degrees": [96.4, 100.3, 135.6], "iao_charge": -0.91, "iao_charge_in_the_clean_stack": -0.88}], "new_bonds_angstrom": {"Zr2–H286": 2.33, "O132–H286": 1.02, "Al174–O279": 1.88}, "broken_bonds_angstrom": {"Zr2–O132": 3.34, "Zr2–O148": 2.87, "Al156–O276": 2.38, "Al166–O279": 3.12, "Al176–O279": 2.82, "Al203–O246": 2.91}, "largest_move_of_a_host_atom_angstrom": {"within 5 Å": 1.07, "beyond": 0.44}, "hirshfeld_spins": {"Zr2": 0.53, "H286": 0.11, "O132": 0.1}, "hyperfine_couplings_MHz": [{"atom": "Zr2", "isotope": "Zr-91", "isotropic": -237.6, "principal_values": [-281.4, -225.0, -206.3]}, {"atom": "O132", "isotope": "O-17", "isotropic": -91.8, "principal_values": [-126.4, -74.5, -74.5]}, {"atom": "H286", "isotope": "H-1", "isotropic": 20.7, "principal_values": [-10.1, -9.4, 81.5]}, {"atom": "O109", "isotope": "O-17", "isotropic": -23.1, "principal_values": [-29.2, -20.2, -20.1]}], "localised_orbitals": [{"eV": 3.84, "spin": "up", "filling": 1.0, "share_on_the_near_atoms": 0.87, "largest_shares": {"Zr2": 0.36, "H286": 0.29, "O132": 0.09}}], "included_correction_for_periodic_images_eV": -0.01, "near_atoms_angstrom": {"H286": [0.0, 0.0, 0.0], "O132": [0.61, -0.7, -0.42], "O148": [0.36, 1.48, -1.58], "Al166": [1.84, 0.49, -1.33], "Zr2": [-0.99, 1.91, 0.91], "Al199": [-0.79, -1.61, -1.6], "Hf7": [0.29, -2.09, 1.27], "O246": [-1.36, -2.07, -0.03], "O124": [0.93, 1.71, 1.75], "O259": [-1.97, -0.31, -2.07], "O91": [-0.18, -0.72, 2.82], "Al176": [-1.03, 1.13, -2.54], "O135": [2.89, 0.88, 0.13], "O142": [-2.79, 1.53, -0.12], "O116": [2.2, -1.31, 2.17], "O117": [-2.25, 1.0, 2.34], "O279": [0.09, -1.39, -3.1], "O276": [2.53, -1.09, -2.04], "O147": [1.36, -3.2, -0.09], "O280": [-0.97, 3.65, -0.12], "O275": [3.21, 1.42, -2.28], "Al168": [1.71, -1.67, -3.63], "O109": [-1.16, 3.33, 2.6], "Al156": [2.81, -3.36, -1.37], "O136": [3.86, -2.78, 0.27], "Al174": [-0.82, -2.71, -4.08], "O208": [2.09, -3.36, -3.07], "Al164": [4.31, -1.11, -2.3], "O252": [4.5, -2.87, -2.19], "O249": [2.82, -5.08, -0.84]}}, "change of HSE06's formation energy in a cell of twice the area, eV": -0.07, "higher_forms_without_the_electronic_search": {"HSE06": [{"eV_higher": 0.17, "net_spin_moment_mu_B": 1, "new_bonds_angstrom": {"Zr2–H286": 2.21, "O132–H286": 1.04}, "broken_bonds_angstrom": {"Zr2–O132": 3.22}}], "r²SCAN": [{"eV_higher": 0.19, "net_spin_moment_mu_B": 1, "new_bonds_angstrom": {"Zr2–H286": 2.18, "O132–H286": 1.08}, "broken_bonds_angstrom": {"Zr2–O132": 3.2}}, {"eV_higher": 0.29, "net_spin_moment_mu_B": 1, "new_bonds_angstrom": {"Al174–O279": 1.86, "O246–H286": 1.03}, "broken_bonds_angstrom": {"Zr2–O132": 3.16, "Al156–O276": 2.36, "Al166–O279": 3.05, "Al176–O279": 2.82, "Al203–O246": 3.36}}, {"eV_higher": 0.37, "net_spin_moment_mu_B": 1, "new_bonds_angstrom": {"O142–H286": 0.99}}]}}, {"charge": "−1", "formation_energy_eV": {"HSE06": 4.61, "HISS": 5.29, "r²SCAN": 3.75}, "in_HSE06": {"net_spin_moment_mu_B": 0, "atoms": [{"atom": "H286", "bonds_angstrom": {"Al203": 1.704}, "iao_charge": -0.3}], "new_bonds_angstrom": {"Al203–H286": 1.7}, "largest_move_of_a_host_atom_angstrom": {"within 5 Å": 0.25, "beyond": 0.09}, "localised_orbitals": [{"eV": 1.2, "spin": "both", "filling": 1.0, "share_on_the_near_atoms": 0.89, "largest_shares": {"H286": 0.46, "O272": 0.08, "O134": 0.08, "O269": 0.08}}], "included_correction_for_periodic_images_eV": 0.07, "near_atoms_angstrom": {"O132": [0.39, -0.6, -0.13], "O148": [0.21, 1.6, -1.22], "Al166": [1.67, 0.33, -1.25], "Zr2": [-0.79, 1.86, 0.7], "Al199": [-0.55, -1.48, -1.52], "Hf7": [0.35, -2.07, 1.26], "O124": [0.96, 1.7, 1.73], "O279": [0.59, -0.5, -2.61], "O259": [-1.87, -0.38, -2.08], "O246": [-1.25, -2.55, -0.28], "Al176": [-0.87, 1.03, -2.53], "O91": [-0.1, -0.71, 2.87], "O135": [2.88, 0.81, 0.16], "O142": [-2.72, 1.53, -0.14], "O117": [-2.12, 0.96, 2.23], "O116": [2.27, -1.33, 2.2], "Al203": [-1.38, -4.23, -1.33], "H286": [-2.89, -3.68, -1.88]}}, "change of HSE06's formation energy in a cell of twice the area, eV": -0.02, "higher_forms_without_the_electronic_search": {"r²SCAN": [{"eV_higher": 0.26, "net_spin_moment_mu_B": 0, "new_bonds_angstrom": {"Zr3–H286": 2.08, "Hf7–H286": 1.97, "Hf8–O127": 2.83}}, {"eV_higher": 0.35, "net_spin_moment_mu_B": 0, "new_bonds_angstrom": {"Zr2–H286": 2.03, "Hf7–H286": 2.1, "Al174–O279": 1.9}, "broken_bonds_angstrom": {"Zr2–O132": 3.36, "Al156–O276": 2.36, "Al166–O279": 3.06, "Al176–O279": 2.81}}, {"eV_higher": 0.41, "net_spin_moment_mu_B": 0, "new_bonds_angstrom": {"Zr2–H286": 2.1, "Hf7–H286": 2.16}, "broken_bonds_angstrom": {"Zr2–O132": 3.21}}, {"eV_higher": 1.87, "net_spin_moment_mu_B": 0, "new_bonds_angstrom": {"Hf9–H286": 1.83, "Al153–O255": 2.19, "Al173–H286": 1.62}}]}}], "charges_tried_and_not_held": {"r²SCAN": {"−2": "an electron lay in the stack's own empty states, wholly or in part"}}, "agreement_of_the_functionals": {"formation_energies_of_one_sign": "3 of 3"}, "run_times": ["r²SCAN relaxation in our DFT code, 33 runs (285 to 286 atoms): 142 to 1,740 s each on 16 vCPUs (AMD EPYC, AMD EPYC 9755, Intel Xeon, Intel Xeon Platinum 8488C).", "search of the defect's forms with the learned potential PET-MAD, 2 runs (286 atoms): 287 to 566 s each on 16 vCPUs (AMD EPYC, Intel Xeon).", "r²SCAN single point with a search for lower states in our DFT code, 4 runs (285 to 286 atoms): 318 to 599 s each on 16 vCPUs (AMD EPYC, AMD EPYC 9755, Intel Xeon).", "r²SCAN rough single points on the proposed forms in our DFT code, 8 runs (286 atoms): 126 to 489 s each on 16 vCPUs (AMD EPYC, Intel Xeon).", "relaxations with a learned potential, and not DFT, 6 runs (286 atoms): 12 to 25 s each on one shared H100.", "HSE06 relaxation in our DFT code, 4 runs (285 to 286 atoms): 685 to 1,752 s each on 16 vCPUs (AMD EPYC, Intel Xeon, Intel Xeon 6975P-C).", "HSE06 single point with a search for lower states in our DFT code (285 atoms): 51 s on one H200.", "HSE06 relaxation in our DFT code, 2 runs (286 atoms): 1,046 to 1,147 s each on 32 vCPUs (AMD EPYC 9755).", "HSE06 single point with a search for lower states in our DFT code, 5 runs (286 atoms): 1,183 to 3,710 s each on 32 vCPUs (AMD EPYC, Intel Xeon).", "HISS single point with a search for lower states in our DFT code, 3 runs (286 atoms): 1,302 to 1,554 s each on 32 vCPUs (AMD EPYC).", "HISS single point with a search for lower states in our DFT code (285 atoms): 72 s on one H200.", "TASK single point with a search for lower states in our DFT code, 4 runs (285 to 286 atoms): 287 to 585 s each on 16 vCPUs (AMD EPYC, Intel Xeon).", "HSE06 relaxation in our DFT code, 4 runs (570 to 571 atoms): 32 to 150 s each on one H100."]}